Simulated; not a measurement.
{"material": "amorphous SiO₂/largely crystalline HfO₂ with an oxide layer of 50% Lu and 50% Yb", "family": "dipole layers between amorphous silica and largely crystalline hafnia", "design": {"dopant": "Lu", "codopant": "Yb", "share": 50}, "added_cations_1e14_per_cm2": {"Lu": 3.63, "Yb": 3.63}, "method": "Learned potentials made this structure. NEP89 quenched the two films, and PET-MAD relaxed them, and then, with every mass set to 25 u, melted the middle of the stack at 5000 K, held it at 3200 K for 4.5 ps, cooled it to 1400 K in 9 ps and then to 100 K, and relaxed it. r²SCAN in VASP at 420 eV (PAW, Γ point, dipole correction) then relaxed it for up to 12 steps, towards 0.12 eV/Å. Atoms tagged 0 stayed where the potentials put them, and those tagged 2 moved as one body. A threshold shift is the vacuum step of a blank, which is the same stack with a layer of HfO₂, less this stack's. The learned potential is poor for open 4f shells, so it melted Lu in place of Yb, and only the DFT relaxation tells the two apart. There Yb is trivalent, with its 4f electrons held in the core, so their levels are left out of the gap. Our DFT code has no PAW file of Eu, Gd or Yb with 4f in the core, so VASP calculated these cells. The undoped ones are our DFT code's.", "check_against_measurements": "This method missed its check: for six elements, differences between mean shifts were 0.32 V off, where 0.25 was allowed and predicting no change gives 0.44. That supports a large change's direction, and not its size. The other quantities are unchecked. No measured shift was compared for Lu. No measured shift was compared for Yb.", "limits": "There is no silicon channel, gate metal or fixed charge, and the layer was put at the interface by hand. The potentials have no explicit long-range electrostatics. PET-MAD's energies favour large dipoles more than r²SCAN's do, so it probably exaggerates differences between layers. The slab's free faces can set its gap. The melt's height is fixed by an assumed volume for each oxide, which the added thickness mostly repeats.", "note": "This is one small glass. Its step scatters from glass to glass by 0.6 to 1.2 V, depending on the layer, so only the mean of many is a prediction. A state's shares are of its weight inside VASP's PAW spheres, and another division would give other shares.", "zero_of_the_shifts": "The blank only adds HfO₂ to HfO₂, which should shift nothing, yet its vacuum step lies 0.26 ± 0.05 V from that of the stack with no layer, for an unknown cause. So the zero of these shifts is unsure by about that much, and those from the blank were mostly more negative than the measured ones.", "threshold_shift_of_all_cells_V": {"mean": -0.288, "standard_error": 0.083, "cells": 128, "mean_from_the_stack_with_no_layer": -0.023}, "r2SCAN": {"vacuum_step_hafnia_less_silica_eV": -0.715, "slab_gap_eV": 4.213, "highest_filled_state_shares": {"O": 0.95, "Si": 0.0, "Hf": 0.05, "Lu": 0.0, "Yb": 0.0}, "lowest_empty_state_shares": {"O": 0.24, "Si": 0.04, "Hf": 0.47, "Lu": 0.08, "Yb": 0.18}, "threshold_shift_V": -1.209, "largest_force_left_eV_per_angstrom": 0.159, "dopants": {"Lu": {"effective_coordination_number": 4.6, "oxygen_bond_angstrom": 2.143, "share_of_its_oxygens_on_Si": 0.82, "share_of_its_oxygens_on_Hf": 0.35}, "Yb": {"effective_coordination_number": 5.69, "oxygen_bond_angstrom": 2.239, "share_of_its_oxygens_on_Si": 0.25, "share_of_its_oxygens_on_Hf": 0.85}}, "Si_O_Si_bridges": 38, "oxygens_on_one_Si": 20, "O_O_bonds": 0}, "structure_from_the_learned_potentials": {"cell_angstrom": [10.5, 10.5, 29.0], "elements": "O O O O O Si O Si O O O O Si O Si O Si O Si O O O O Si O Si Si Si O Si O O O Si O Si Si O Si Si O O Si O O Si O Si O O O O O O O Si Si O O O O Si O O O O O O Si O O Si O O O O Hf O Hf Hf Hf Hf O O O O O O O Hf O O O O O O Hf O Hf Hf O O O O O O Hf O O O O Hf O Hf O O O Hf O Hf O O O O Hf O O O O O Hf Hf Hf O O Hf Hf O O Hf O Hf Hf Hf Lu Yb Lu Lu O O O O O O Lu O Yb O O Yb O O Yb O", "tags": "11101000101010011001111111101001000111111101001000110011101000000100001011211122222121222121112122121111212211212121222222112212221211111211211211111111111111111111", "positions_angstrom": [[5.543, 9.616, 10.087], [2.501, 7.654, 9.762], [5.159, 3.285, 12.159], [7.817, 4.798, 7.941], [1.786, 4.705, 11.329], [1.522, 1.25, 6.191], [5.402, 3.393, 7.685], [4.64, 0.647, 6.322], [4.962, 2.991, 17.047], [2.52, 8.545, 5.371], [4.198, 4.321, 9.814], [1.077, 5.396, 6.671], [4.632, 0.264, 9.386], [9.558, 6.74, 7.903], [8.636, 4.002, 6.785], [9.343, 1.196, 9.346], [2.71, 6.903, 14.555], [3.071, 0.876, 6.077], [10.462, 2.067, 8.544], [2.162, 8.451, 15.042], [4.28, 6.549, 14.808], [7.408, 6.793, 9.458], [5.818, 10.046, 12.785], [8.673, 4.566, 11.462], [8.392, 2.964, 11.225], [0.477, 8.894, 15.332], [3.844, 2.477, 15.946], [1.106, 8.886, 6.088], [9.53, 4.888, 12.758], [4.436, 5.568, 5.69], [0.708, 10.421, 5.628], [0.637, 2.858, 9.808], [4.964, 9.688, 5.688], [10.241, 6.297, 6.483], [1.336, 2.779, 5.585], [8.697, 7.064, 15.062], [4.393, 2.913, 10.834], [7.505, 0.51, 11.047], [6.536, 9.777, 11.371], [8.832, 1.401, 10.892], [2.895, 2.344, 11.006], [9.398, 5.135, 10.096], [2.011, 4.146, 6.217], [9.834, 0.875, 12.034], [1.316, 8.785, 7.715], [4.153, 4.334, 8.169], [8.31, 2.057, 14.198], [5.995, 3.208, 6.16], [0.04, 7.7, 5.705], [4.352, 5.691, 7.31], [7.296, 5.418, 11.598], [7.461, 6.845, 14.102], [7.597, 3.036, 6.054], [9.241, 5.176, 5.816], [3.106, 10.197, 9.325], [1.506, 3.119, 11.124], [6.777, 6.817, 10.949], [9.753, 3.099, 7.526], [7.256, 8.286, 11.593], [5.626, 4.54, 5.295], [3.855, 8.33, 7.61], [4.02, 8.399, 5.98], [4.667, 7.1, 5.244], [5.421, 1.825, 5.556], [1.115, 1.322, 7.736], [2.394, 6.705, 12.98], [2.792, 3.655, 7.571], [5.012, 0.698, 7.906], [2.661, 8.774, 8.632], [3.067, 4.83, 5.176], [5.059, 1.638, 10.134], [8.626, 5.834, 8.871], [9.762, 3.757, 17.691], [8.06, 1.823, 17.115], [2.234, 2.036, 23.823], [0.505, 2.729, 19.664], [4.028, 10.037, 19.636], [9.554, 8.463, 19.478], [7.483, 8.434, 23.396], [2.232, 5.848, 22.301], [0.483, 8.435, 23.399], [0.483, 3.183, 23.398], [7.483, 6.961, 22.008], [9.082, 0.394, 20.097], [0.482, 9.685, 21.814], [0.524, 0.594, 18.208], [0.484, 1.712, 22.009], [5.734, 7.289, 23.822], [0.484, 4.435, 21.816], [5.154, 4.899, 16.179], [9.231, 9.728, 23.77], [0.946, 2.763, 12.625], [2.292, 5.737, 20.162], [0.157, 3.36, 15.063], [9.232, 2.036, 23.822], [0.414, 10.432, 14.808], [3.984, 8.434, 23.4], [7.482, 1.711, 22.008], [10.195, 1.597, 13.854], [5.732, 5.847, 22.3], [4.525, 6.438, 17.602], [7.554, 2.948, 19.396], [5.588, 5.649, 20.136], [7.508, 7.225, 18.784], [2.232, 7.287, 23.825], [2.473, 8.498, 19.465], [5.732, 0.598, 22.298], [9.233, 7.287, 23.824], [5.904, 0.297, 20.195], [5.303, 8.33, 19.624], [3.981, 4.433, 21.817], [3.968, 6.769, 19.478], [7.482, 9.684, 21.812], [9.297, 1.919, 18.691], [3.981, 9.684, 21.815], [0.476, 6.073, 18.031], [2.23, 9.729, 23.773], [2.232, 0.598, 22.299], [0.483, 6.962, 22.009], [9.233, 0.599, 22.297], [5.733, 2.038, 23.823], [5.732, 4.479, 23.775], [6.886, 4.86, 17.389], [9.233, 5.506, 20.034], [7.483, 3.183, 23.399], [3.983, 1.711, 22.009], [8.104, 7.902, 16.344], [3.982, 6.96, 22.012], [7.48, 4.434, 21.815], [2.23, 4.478, 23.775], [7.329, 4.97, 19.406], [9.233, 5.848, 22.3], [7.485, 9.166, 19.794], [2.162, 0.483, 20.196], [7.072, 9.976, 18.087], [2.097, 1.916, 18.549], [0.758, 4.624, 16.578], [9.232, 4.477, 23.772], [4.009, 1.504, 18.945], [0.716, 9.6, 19.606], [5.733, 9.729, 23.772], [0.609, 4.72, 19.631], [9.379, 7.295, 17.856], [3.983, 3.183, 23.4], [3.639, 10.073, 15.709], [6.185, 2.173, 13.613], [3.216, 6.29, 11.04], [0.953, 4.833, 13.364], [6.352, 3.943, 14.88], [1.989, 3.894, 17.981], [0.2, 8.611, 16.9], [4.249, 9.716, 17.619], [2.653, 1.536, 16.543], [5.222, 6.874, 11.448], [5.79, 7.916, 13.578], [5.33, 8.954, 15.326], [5.984, 8.29, 17.257], [4.584, 1.433, 14.918], [1.627, 5.906, 15.241], [8.273, 3.61, 15.923], [9.341, 5.746, 15.842], [3.425, 3.919, 15.372], [6.178, 1.583, 18.368], [9.99, 7.914, 14.458]]}, "structure_after_r2SCAN": {"cell_angstrom": [10.5, 10.5, 29.0], "elements": "O O O O O Si O Si O O O O Si O Si O Si O Si O O O O Si O Si Si Si O Si O O O Si O Si Si O Si Si O O Si O O Si O Si O O O O O O O Si Si O O O O Si O O O O O O Si O O Si O O O O Hf O Hf Hf Hf Hf O O O O O O O Hf O O O O O O Hf O Hf Hf O O O O O O Hf O O O O Hf O Hf O O O Hf O Hf O O O O Hf O O O O O Hf Hf Hf O O Hf Hf O O Hf O Hf Hf Hf Lu Yb Lu Lu O O O O O O Lu O Yb O O Yb O O Yb O", "tags": "11101000101010011001111111101001000111111101001000110011101000000100001011211122222121222121112122121111212211212121222222112212221211111211211211111111111111111111", "positions_angstrom": [[5.572, 9.626, 10.028], [2.52, 7.658, 9.765], [5.136, 3.355, 12.142], [7.817, 4.798, 7.941], [1.797, 4.746, 11.323], [1.522, 1.25, 6.191], [5.402, 3.393, 7.685], [4.64, 0.647, 6.322], [4.887, 3.172, 17.01], [2.52, 8.545, 5.371], [4.2, 4.333, 9.807], [1.077, 5.396, 6.671], [4.628, 0.272, 9.383], [9.558, 6.74, 7.903], [8.636, 4.002, 6.785], [9.344, 1.224, 9.378], [2.667, 7.04, 14.522], [3.071, 0.876, 6.077], [10.462, 2.067, 8.544], [2.122, 8.59, 14.985], [4.236, 6.681, 14.792], [7.41, 6.786, 9.466], [5.724, 10.028, 12.714], [8.676, 4.598, 11.466], [8.356, 3.002, 11.236], [0.452, 9.053, 15.313], [3.791, 2.643, 15.89], [1.106, 8.886, 6.088], [9.574, 4.935, 12.73], [4.436, 5.568, 5.69], [0.708, 10.421, 5.628], [0.644, 2.88, 9.798], [4.964, 9.688, 5.688], [10.241, 6.297, 6.483], [1.336, 2.779, 5.585], [8.655, 7.241, 15.032], [4.385, 2.934, 10.826], [7.502, 0.528, 11.071], [6.524, 9.79, 11.341], [8.815, 1.44, 10.923], [2.885, 2.378, 11.005], [9.4, 5.134, 10.088], [2.011, 4.146, 6.217], [9.815, 0.969, 12.086], [1.316, 8.785, 7.715], [4.153, 4.334, 8.169], [8.302, 2.22, 14.216], [5.995, 3.208, 6.16], [0.04, 7.7, 5.705], [4.352, 5.691, 7.31], [7.307, 5.451, 11.621], [7.417, 7.01, 14.072], [7.597, 3.036, 6.054], [9.241, 5.176, 5.816], [3.1, 10.203, 9.317], [1.5, 3.16, 11.122], [6.785, 6.843, 10.965], [9.753, 3.099, 7.526], [7.269, 8.32, 11.565], [5.626, 4.54, 5.295], [3.855, 8.33, 7.61], [4.02, 8.399, 5.98], [4.667, 7.1, 5.244], [5.421, 1.825, 5.556], [1.115, 1.322, 7.736], [2.407, 6.786, 12.94], [2.792, 3.655, 7.571], [5.012, 0.698, 7.906], [2.661, 8.774, 8.632], [3.067, 4.83, 5.176], [5.04, 1.641, 10.149], [8.626, 5.834, 8.871], [9.695, 3.942, 17.654], [7.987, 2.013, 17.097], [2.138, 2.238, 23.751], [0.434, 2.925, 19.616], [3.942, 10.224, 19.572], [9.482, 8.695, 19.413], [7.387, 8.635, 23.324], [2.136, 6.049, 22.228], [0.387, 8.636, 23.326], [0.387, 3.385, 23.326], [7.387, 7.162, 21.936], [8.972, 0.611, 20.038], [0.386, 9.887, 21.742], [0.443, 0.799, 18.156], [0.388, 1.914, 21.936], [5.638, 7.49, 23.75], [0.388, 4.637, 21.743], [5.106, 5.064, 16.153], [9.135, 9.929, 23.697], [0.952, 2.835, 12.634], [2.2, 5.938, 20.102], [0.136, 3.517, 15.037], [9.136, 2.238, 23.75], [0.42, 10.601, 14.81], [3.888, 8.635, 23.327], [7.386, 1.913, 21.936], [10.176, 1.746, 13.879], [5.636, 6.049, 22.228], [4.461, 6.587, 17.569], [7.476, 3.16, 19.349], [5.513, 5.852, 20.083], [7.436, 7.436, 18.758], [2.136, 7.489, 23.752], [2.39, 8.708, 19.416], [5.636, 0.8, 22.225], [9.137, 7.488, 23.751], [5.814, 0.49, 20.132], [5.197, 8.518, 19.548], [3.885, 4.635, 21.745], [3.892, 6.951, 19.433], [7.386, 9.886, 21.74], [9.224, 2.128, 18.651], [3.885, 9.885, 21.743], [0.386, 6.252, 17.986], [2.134, 9.93, 23.7], [2.136, 0.8, 22.226], [0.387, 7.163, 21.937], [9.137, 0.8, 22.225], [5.637, 2.239, 23.751], [5.636, 4.681, 23.702], [6.824, 5.053, 17.346], [9.152, 5.706, 19.969], [7.387, 3.385, 23.326], [3.887, 1.913, 21.937], [8.055, 8.067, 16.322], [3.886, 7.162, 21.94], [7.384, 4.636, 21.743], [2.134, 4.68, 23.703], [7.251, 5.173, 19.372], [9.137, 6.049, 22.227], [7.421, 9.38, 19.741], [2.075, 0.683, 20.129], [6.987, 10.16, 18.035], [2.015, 2.101, 18.485], [0.677, 4.816, 16.549], [9.136, 4.678, 23.699], [3.921, 1.682, 18.883], [0.651, 9.799, 19.547], [5.637, 9.931, 23.699], [0.528, 4.909, 19.578], [9.314, 7.488, 17.839], [3.887, 3.384, 23.327], [3.612, 10.238, 15.65], [6.202, 2.358, 13.633], [3.229, 6.304, 11.041], [0.979, 4.894, 13.356], [6.315, 4.096, 14.865], [1.907, 4.072, 17.924], [0.171, 8.765, 16.88], [4.185, 9.905, 17.556], [2.601, 1.703, 16.485], [5.221, 6.903, 11.444], [5.715, 8.017, 13.573], [5.259, 9.08, 15.286], [5.921, 8.47, 17.233], [4.572, 1.587, 14.892], [1.579, 6.053, 15.201], [8.234, 3.796, 15.906], [9.293, 5.912, 15.791], [3.399, 4.078, 15.278], [6.105, 1.764, 18.327], [9.942, 8.105, 14.434]]}, "run_times": ["melt and quench of 2 cells with the learned potential PET-MAD, 64 runs (164 atoms): 2,031 to 5,452 s each on 4 vCPUs (AMD EPYC, Intel Xeon).", "r²SCAN relaxation in VASP, 128 runs (164 atoms): 2,058 to 8,592 s each on 16 vCPUs (AMD EPYC, Intel Xeon).", "HSE06 single point in VASP, 4 runs (164 atoms): 1,301 to 2,022 s each on 16 vCPUs (AMD EPYC, Intel Xeon)."]}